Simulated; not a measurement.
{"formula": "SrSiO3", "space_group": "Pna2_1", "property": "elastic stiffness", "method": {"name": "r²SCAN, from the stresses under strains of about 1% with the atoms relaxed, at 0 K", "program": "dft", "known_error": "In our tests of r²SCAN on semiconductors and insulators without moments, the bulk modulus was typically 6% from the measured one (167 crystals), and the shear modulus 4%, mostly too high (57)."}, "notes": ["The constants are the independent ones, in Voigt's notation, with x along a and y in the plane of a and b.", "The first three moduli are a polycrystal's, as Hill's means of Reuss's and Voigt's bounds, and they give the sound speeds and the Debye temperature. The hydrostatic bulk modulus is a single crystal's, in the limit of zero pressure. The minimum conductivity is Cahill's estimate of what vibrations alone would carry in the same solid fully disordered, at high temperature, and isn't the crystal's.", "An elastically stable crystal can still have unstable vibrations.", "The remaining notes are on the crystal's structure and ground state.", "The gap in r²SCAN is typically 20 to 30% too narrow, by our tests."], "caution": "Some of these results are doubtful; see the notes after them.", "values": {"bulk_modulus_GPa": 62.9, "shear_modulus_GPa": 22.1, "young_modulus_GPa": 59.4, "poisson_ratio": 0.34, "elastically_stable": true, "elastic_constants_GPa": {"C11": 116, "C12": 54.0, "C13": 33.4, "C22": 117, "C23": 36.7, "C33": 93.5, "C44": 5.5, "C55": 34.6, "C66": 31.2}, "density_g_per_cm3": 3.18, "hydrostatic_bulk_modulus_GPa": 62.0, "bulk_modulus_bounds_GPa": [62.0, 63.8], "shear_modulus_bounds_GPa": [16.5, 27.7], "universal_anisotropy_index": 3.4, "bulk_over_shear_modulus": 2.84, "young_moduli_along_x_y_z_GPa": [88.0, 86.1, 79.0], "linear_compressibilities_along_x_y_z_per_TPa": [4.54, 4.13, 7.45], "longitudinal_sound_speed_km_per_s": 5.39, "transverse_sound_speed_km_per_s": 2.64, "mean_sound_speed_km_per_s": 2.96, "debye_temperature_K": 342, "minimum_lattice_thermal_conductivity_W_per_m_K": 0.89}, "measured": ["Measured on SrSiO3 (Pm-3m): bulk modulus 211 GPa (diamond-anvil cell P-V data).", "Measured on SrSiO3 (monoclinic, C2/c): density 3.65 g/cm³.", "Measured on SrSiO3 (hexagonal Sr3Si3O9): density 3.65 g/cm³ (single crystal)."], "structure": {"cell": {"a": 6.445, "b": 11.327, "c": 4.688}, "sites": [["Sr", "4a", 0.0908, 0.1326, 0], ["Si", "4a", 0.1404, 0.4682, 0.0655], ["O", "4a", 0.0793, 0.5028, 0.3993], ["O", "4a", 0.1659, 0.0527, 0.4878], ["O", "4a", 0.2066, 0.3327, 0.037]], "relaxed_in": "r²SCAN", "starting_structure": "a calculated one from the Alexandria database"}, "ground_state": {"method": "r²SCAN", "program": "dft", "energy_above_hull_meV_per_atom": 75, "magnetic_order": "none"}, "notes_on_the_results": {"notes": ["The crystal is so anisotropic that its polycrystal's shear modulus, and what follows from that, is only a rough guide.", "The remaining notes are on the crystal's structure and ground state.", "The crystal lies 75 meV per atom above another structure of this formula, a measured one (COD 2006166) in space group C2/c."]}, "run_times": {"this_property": ["r²SCAN relaxation in a fixed cell for the elastic constants, 7 runs (20 atoms, 60 k-points): from 8 s (2 steps) to 37 s (5 steps) on 16 vCPUs, summing to 2.7 min."]}}